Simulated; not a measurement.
{"formula": "Ra2MnB6O12", "space_group": "R-3", "property": "band gap", "method": {"name": "HSE06, without phonons or spin–orbit coupling, but for the values that name the coupling", "program": "dft"}, "notes": ["The least direct gap is taken within one spin.", "Excitations within a partly filled d shell can absorb light far below this gap.", "That is with the moments along c, and is only an estimate, since a magnet's band edges may be other states in the two methods.", "Coordinates of k are in the reciprocal axes of the conventional cell.", "The remaining notes are on the crystal's structure and ground state.", "Nearly all the compounds of Ra from which the hull is built are copies of like elements' compounds, so a missing competing phase is likelier than usual.", "r²SCAN+U can choose the wrong magnetic order, or give one to a crystal that really has none."], "caution": "The crystal's structure or ground state is in some doubt; see the notes after the results.", "values": {"band_gap_eV": 4.88, "gap_type": "indirect", "valence_top_at": "zone-boundary point k = (0, 0.5, 1)", "conduction_bottom_at": "Γ", "least_direct_gap_eV": 5.12, "least_direct_gap_at": "Γ", "band_gap_with_spin_orbit_eV": 4.88, "sizes_of_the_largest_moments_within_atomic_spheres_μB": {"Mn": 4.34}}, "structure": {"cell": {"a": 7.223, "c": 17.085}, "sites": [["Ra", "6c", 0, 0, 0.213], ["Mn", "3a", 0, 0, 0], ["B", "18f", 0.0555, 0.2202, 0.588], ["O", "18f", 0.0121, 0.7664, 0.0813], ["O", "18f", 0.0525, 0.2111, 0.4109]], "relaxed_in": "r²SCAN+U (U = 1.7 eV on Mn)", "starting_structure": "a guess, made by putting other elements into another crystal's structure, with its cell estimated from like compounds, by learned potentials and a fit to DFT's volumes"}, "ground_state": {"method": "r²SCAN+U", "program": "dft", "energy_above_hull_meV_per_atom": 0, "band_gap_eV": 3.93, "band_gap_with_spin_orbit_eV": 3.93, "magnetic_order": "ferromagnetic", "kind_of_order_is_decided_in_this_method": false}, "notes_on_the_results": {"notes": ["Both edges belong to the majority spin.", "Spin–orbit coupling doesn't change the gap in r²SCAN+U on this structure, and so is taken not to change HSE06's.", "The remaining notes are on the crystal's structure and ground state.", "The magnetic order is undecided, since the lowest states are too close to rank with confidence. The spins lie 7.1 Å or more apart and hardly couple, so they would be paramagnetic at all but the lowest temperatures.", "The gap depends on the order: in r²SCAN+U and on the same k-points, another state, with opposed spins and no net moment, has a gap that is 0.11 eV wider."], "on_the_method": {"known_error": "We have no test on such salts of divalent manganese, and in our tests on ten ionic halides without moments, to which it gave 4 to 6 eV, HSE06 was 1.1 to 2.6 eV narrower than the measured band gap."}}, "run_times": {"this_property": ["HSE06 single point with band energies (21 atoms, 3×3×3 k-mesh, bands at 3 k-points, spin-polarised): 17 s on 32 vCPUs (AMD EPYC)."]}}